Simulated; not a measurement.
{"material": "amorphous SiO₂/largely crystalline HfO₂ with an oxide layer of 75% Lu and 25% Ge", "family": "dipole layers between amorphous silica and largely crystalline hafnia", "design": {"dopant": "Ge", "codopant": "Lu", "share": 75}, "added_cations_1e14_per_cm2": {"Ge": 1.81, "Lu": 5.44}, "method": "Learned potentials made this structure. NEP89 quenched the two films, and PET-MAD relaxed them, and then, with every mass set to 25 u, melted the middle of the stack at 5000 K, held it at 3200 K for 4.5 ps, cooled it to 1400 K in 9 ps and then to 100 K, and relaxed it. r²SCAN at 500 eV (PAW, Γ point, dipole correction) then relaxed it for up to 12 steps, towards 0.12 eV/Å. Atoms tagged 0 stayed where the potentials put them, and those tagged 2 moved as one body. The undoped stacks' and crystalline oxides' values were calculated beforehand in the DFT code, with the same PAW files. A threshold shift is the vacuum step of a blank, which is the same stack with a layer of HfO₂, less this stack's.", "check_against_measurements": "This method missed its check: for six elements, differences between mean shifts were 0.32 V off, where 0.25 was allowed and predicting no change gives 0.44. That supports a large change's direction, and not its size. The other quantities are unchecked. No measured shift was compared for Ge. No measured shift was compared for Lu.", "limits": "There is no silicon channel, gate metal or fixed charge, and the layer was put at the interface by hand. The potentials have no explicit long-range electrostatics. PET-MAD's energies favour large dipoles more than r²SCAN's do, so it probably exaggerates differences between layers. The slab's free faces can set its gap. The melt's height is fixed by an assumed volume for each oxide, which the added thickness mostly repeats.", "note": "This is one small glass. Its step scatters from glass to glass by 0.6 to 1.2 V, depending on the layer, so only the mean of many is a prediction. A state's shares are as the DFT code divides it among the atoms, and another division would give other shares.", "zero_of_the_shifts": "The blank only adds HfO₂ to HfO₂, which should shift nothing, yet its vacuum step lies 0.26 ± 0.05 V from that of the stack with no layer, for an unknown cause. So the zero of these shifts is unsure by about that much, and those from the blank were mostly more negative than the measured ones. This layer's mean shift is negative from the blank and positive from the stack with no layer, so the calculation doesn't show which way it moves a threshold.", "threshold_shift_of_all_cells_V": {"mean": -0.256, "standard_error": 0.082, "cells": 127, "mean_from_the_stack_with_no_layer": 0.015}, "r2SCAN": {"vacuum_step_hafnia_less_silica_eV": -1.059, "slab_gap_eV": 3.992, "highest_filled_state_shares": {"O": 0.9, "Si": 0.0, "Hf": 0.03, "Lu": 0.07, "Ge": 0.0}, "lowest_empty_state_shares": {"O": 0.39, "Si": 0.0, "Hf": 0.6, "Lu": 0.0, "Ge": 0.0}, "threshold_shift_V": 0.083, "largest_force_left_eV_per_angstrom": 0.173, "dopants": {"Ge": {"effective_coordination_number": 3.92, "oxygen_bond_angstrom": 1.754, "share_of_its_oxygens_on_Si": 0.38, "share_of_its_oxygens_on_Hf": 0.38}, "Lu": {"effective_coordination_number": 5.55, "oxygen_bond_angstrom": 2.216, "share_of_its_oxygens_on_Si": 0.3, "share_of_its_oxygens_on_Hf": 0.73}}, "Si_O_Si_bridges": 43, "oxygens_on_one_Si": 10, "O_O_bonds": 0}, "structure_from_the_learned_potentials": {"cell_angstrom": [10.5, 10.5, 29.0], "elements": "O O O O O O Si O Si Si Si O O O O O Si Si Si O O O O O O Si Si Si O O O Si O O O O Si O O O O Si O O O O Si Si O O Si Si O O Si O O O O O Si Si Si Si O O O Si O O O Si O O Hf O O Hf O Hf O O O Hf O Hf O O O O Hf O Hf Hf Hf Hf O O O O O O Hf O O O Hf O Hf O O O O Hf O O Hf Hf O O O Hf O O Hf O Hf O O O Hf Hf O O O Hf Hf O O O O Hf O O O Lu O O Ge O Lu Lu Lu O Ge O O O O Lu O O O Lu O", "tags": "101110011011010001010010011000100001011110010000100011110011111001010101211122122221221112212111211211222111121122221212211221122111221221112221111111111111111111111", "positions_angstrom": [[7.947, 2.475, 10.138], [5.072, 6.774, 6.527], [5.949, 5.849, 9.839], [7.904, 4.632, 11.636], [2.312, 8.673, 11.488], [7.881, 7.636, 6.19], [1.552, 8.604, 6.533], [6.435, 8.411, 10.906], [4.378, 5.527, 9.729], [4.148, 9.952, 6.365], [7.425, 9.656, 11.33], [3.723, 6.827, 10.405], [2.979, 3.093, 6.434], [3.359, 2.822, 12.604], [3.766, 5.393, 8.257], [9.77, 1.144, 8.622], [4.413, 2.364, 6.666], [2.129, 10.246, 11.154], [8.202, 1.289, 9.026], [4.074, 4.091, 10.411], [1.189, 4.68, 8.016], [5.832, 3.13, 6.358], [4.13, 1.006, 14.273], [2.469, 7.542, 7.397], [9.342, 5.638, 5.469], [2.275, 7.115, 11.061], [2.819, 1.585, 13.567], [9.357, 4.074, 5.916], [6.7, 7.83, 8.382], [0.802, 9.751, 7.396], [1.173, 6.645, 9.942], [0.252, 5.694, 8.877], [4.373, 0.968, 5.818], [9.897, 6.681, 7.877], [2.63, 5.498, 5.934], [8.29, 6.813, 10.142], [3.447, 0.871, 8.819], [9.199, 4.867, 14.427], [0.817, 10.168, 10.157], [5.934, 2.811, 11.892], [9.671, 6.516, 12.252], [7.42, 2.819, 6.638], [1.883, 1.278, 8.636], [4.881, 4.998, 12.712], [0.444, 3.66, 5.828], [4.423, 2.023, 8.254], [1.805, 4.212, 6.56], [0.62, 0.262, 8.635], [8.77, 9.005, 12.039], [3.784, 10.035, 7.958], [9.432, 7.019, 6.337], [6.34, 7.835, 6.804], [1.981, 0.625, 12.524], [9.905, 4.876, 9.995], [6.783, 7.242, 9.853], [2.37, 6.281, 12.492], [8.34, 2.939, 5.23], [7.462, 1.465, 7.571], [6.718, 0.045, 12.439], [3.45, 0.404, 10.388], [4.517, 3.664, 11.898], [8.974, 5.692, 11.056], [9.361, 7.903, 13.074], [3.541, 6.37, 6.982], [8.438, 3.956, 7.314], [7.775, 10.453, 9.9], [2.795, 9.296, 5.66], [7.555, 3.069, 11.593], [5.598, 9.187, 6.24], [8.211, 2.444, 12.983], [0.24, 7.899, 5.793], [1.175, 8.654, 15.037], [7.704, 2.957, 21.752], [1.386, 8.686, 19.27], [1.882, 6.635, 19.621], [1.361, 2.792, 17.626], [7.704, 9.958, 21.753], [3.866, 1.204, 22.249], [7.325, 9.991, 17.875], [1.2, 6.452, 23.344], [7.748, 1.206, 23.709], [10.232, 6.454, 21.951], [10.231, 2.954, 21.953], [5.196, 0.201, 17.297], [2.495, 4.703, 23.721], [1.201, 2.952, 23.345], [1.346, 4.64, 19.594], [8.45, 7.679, 17.365], [9.166, 2.682, 18.398], [7.748, 4.705, 23.708], [6.455, 2.952, 23.339], [3.748, 7.976, 20.138], [9.118, 4.704, 22.237], [10.392, 4.295, 18.249], [8.199, 6.408, 19.104], [7.087, 9.631, 19.814], [0.054, 1.203, 23.765], [4.902, 7.225, 14.261], [0.3, 8.301, 13.709], [5.308, 1.202, 23.77], [3.217, 0.135, 17.657], [3.43, 5.256, 15.087], [1.201, 9.952, 23.345], [0.054, 4.704, 23.767], [2.454, 6.456, 21.763], [7.961, 1.061, 20.015], [2.348, 3.879, 16.089], [8.985, 4.653, 20.066], [8.339, 1.135, 17.202], [10.23, 9.953, 21.954], [9.334, 2.353, 15.732], [3.437, 1.259, 20.174], [4.979, 9.953, 21.958], [6.454, 6.452, 23.338], [2.495, 1.206, 23.722], [5.307, 8.202, 23.77], [4.108, 7.271, 16.114], [9.118, 1.203, 22.237], [10.166, 0.235, 18.039], [2.453, 2.958, 21.762], [7.705, 6.457, 21.752], [4.966, 6.344, 19.169], [3.928, 3.544, 17.327], [2.496, 8.205, 23.719], [3.867, 8.203, 22.248], [8.885, 8.4, 19.943], [10.135, 8.754, 18.205], [5.308, 4.703, 23.77], [7.747, 8.204, 23.707], [8.575, 5.133, 17.452], [3.099, 9.905, 19.52], [7.635, 3.033, 19.633], [0.053, 8.202, 23.767], [4.979, 2.953, 21.958], [6.572, 0.611, 15.789], [6.455, 9.952, 23.339], [9.118, 8.203, 22.237], [6.515, 4.84, 19.177], [6.538, 2.218, 17.986], [5.193, 10.064, 19.224], [4.979, 6.452, 21.956], [3.866, 4.702, 22.249], [2.453, 9.959, 21.763], [3.874, 4.912, 20.111], [1.568, 10.184, 15.105], [6.01, 4.098, 16.949], [10.427, 6.564, 18.793], [6.508, 7.597, 19.513], [8.47, 3.362, 14.561], [6.767, 3.328, 15.08], [6.128, 1.397, 13.859], [0.623, 1.058, 16.222], [9.557, 6.317, 15.9], [2.465, 7.719, 15.121], [3.796, 6.098, 13.528], [5.225, 8.888, 16.51], [0.775, 5.048, 16.53], [5.488, 6.152, 17.184], [8.424, 7.649, 14.394], [2.873, 3.135, 19.326], [3.144, 6.66, 18.045], [1.925, 2.375, 14.764], [9.072, 10.308, 15.846], [7.486, 8.956, 15.825], [0.329, 8.156, 16.375]]}, "structure_after_r2SCAN": {"cell_angstrom": [10.5, 10.5, 29.0], "elements": "O O O O O O Si O Si Si Si O O O O O Si Si Si O O O O O O Si Si Si O O O Si O O O O Si O O O O Si O O O O Si Si O O Si Si O O Si O O O O O Si Si Si Si O O O Si O O O Si O O Hf O O Hf O Hf O O O Hf O Hf O O O O Hf O Hf Hf Hf Hf O O O O O O Hf O O O Hf O Hf O O O O Hf O O Hf Hf O O O Hf O O Hf O Hf O O O Hf Hf O O O Hf Hf O O O O Hf O O O Lu O O Ge O Lu Lu Lu O Ge O O O O Lu O O O Lu O", "tags": "101110011011010001010010011000100001011110010000100011110011111001010101211122122221221112212111211211222111121122221212211221122111221221112221111111111111111111111", "positions_angstrom": [[8.012, 2.524, 10.048], [5.072, 6.774, 6.527], [5.88, 5.748, 9.823], [7.871, 4.601, 11.602], [2.332, 8.648, 11.465], [7.881, 7.636, 6.19], [1.552, 8.604, 6.533], [6.265, 8.346, 10.818], [4.298, 5.467, 9.75], [4.148, 9.952, 6.365], [7.196, 9.644, 11.199], [3.692, 6.798, 10.398], [2.979, 3.093, 6.434], [3.673, 2.52, 12.758], [3.766, 5.393, 8.257], [9.77, 1.144, 8.622], [4.413, 2.364, 6.666], [2.143, 10.214, 11.14], [8.202, 1.289, 9.026], [3.855, 4.038, 10.414], [1.189, 4.68, 8.016], [5.832, 3.13, 6.358], [3.902, 0.949, 14.679], [2.469, 7.542, 7.397], [9.342, 5.638, 5.469], [2.222, 7.11, 10.997], [2.7, 1.469, 13.698], [9.357, 4.074, 5.916], [6.7, 7.83, 8.382], [0.802, 9.751, 7.396], [1.138, 6.702, 9.863], [0.252, 5.694, 8.877], [4.373, 0.968, 5.818], [9.897, 6.681, 7.877], [2.63, 5.498, 5.934], [8.198, 6.736, 10.087], [3.447, 0.871, 8.819], [9.034, 4.682, 14.186], [0.83, 10.161, 10.151], [5.901, 2.806, 11.617], [9.615, 6.544, 12.149], [7.42, 2.819, 6.638], [1.883, 1.278, 8.636], [4.798, 4.922, 12.627], [0.444, 3.66, 5.828], [4.423, 2.023, 8.254], [1.805, 4.212, 6.56], [0.62, 0.262, 8.635], [8.587, 9.042, 11.793], [3.784, 10.035, 7.958], [9.432, 7.019, 6.337], [6.34, 7.835, 6.804], [2.022, 0.572, 12.52], [9.917, 4.862, 9.984], [6.692, 7.159, 9.82], [2.215, 6.17, 12.343], [8.34, 2.939, 5.23], [7.462, 1.465, 7.571], [6.414, -0.036, 12.314], [3.456, 0.393, 10.38], [4.479, 3.575, 11.829], [8.929, 5.653, 11.006], [9.17, 7.962, 12.836], [3.541, 6.37, 6.982], [8.438, 3.956, 7.314], [7.6, 10.498, 9.831], [2.795, 9.296, 5.66], [7.525, 3.05, 11.482], [5.598, 9.187, 6.24], [8.071, 2.29, 12.825], [0.24, 7.899, 5.793], [0.882, 8.666, 14.781], [7.158, 2.954, 21.328], [0.898, 8.688, 18.756], [1.366, 6.691, 19.191], [0.946, 2.866, 17.37], [7.157, 9.955, 21.329], [3.319, 1.2, 21.826], [6.844, 9.93, 17.535], [0.654, 6.449, 22.921], [7.202, 1.202, 23.286], [9.686, 6.451, 21.527], [9.685, 2.951, 21.529], [4.696, 0.355, 16.76], [1.949, 4.7, 23.297], [0.654, 2.949, 22.921], [0.846, 4.703, 19.273], [7.928, 7.599, 16.96], [8.717, 2.699, 18.111], [7.201, 4.702, 23.284], [5.909, 2.949, 22.915], [3.213, 7.977, 19.715], [8.571, 4.7, 21.813], [9.908, 4.322, 17.949], [7.684, 6.433, 18.709], [6.473, 9.606, 19.408], [-0.492, 1.2, 23.342], [4.703, 7.234, 14.04], [0.06, 8.518, 13.4], [4.762, 1.199, 23.347], [2.625, 0.319, 17.254], [3.207, 5.233, 14.86], [0.655, 9.949, 22.922], [-0.493, 4.701, 23.343], [1.908, 6.453, 21.34], [7.428, 1.041, 19.539], [1.982, 3.981, 15.873], [8.463, 4.68, 19.673], [7.996, 1.042, 17.042], [9.684, 9.949, 21.53], [9.066, 2.099, 15.522], [2.943, 1.25, 19.787], [4.432, 9.95, 21.534], [5.908, 6.449, 22.915], [1.949, 1.203, 23.298], [4.761, 8.199, 23.346], [3.745, 7.325, 15.846], [8.572, 1.2, 21.814], [9.827, 0.307, 17.959], [1.906, 2.954, 21.338], [7.159, 6.454, 21.328], [4.467, 6.305, 18.828], [3.525, 3.609, 17.085], [1.949, 8.202, 23.295], [3.321, 8.199, 21.824], [8.344, 8.395, 19.514], [9.576, 8.794, 17.708], [4.761, 4.7, 23.346], [7.201, 8.201, 23.283], [8.048, 5.056, 17.054], [2.588, 9.931, 19.072], [7.116, 3.042, 19.233], [-0.493, 8.198, 23.343], [4.432, 2.95, 21.534], [6.419, 0.562, 15.431], [5.908, 9.948, 22.916], [8.572, 8.2, 21.813], [5.991, 4.803, 18.81], [6.068, 2.202, 17.556], [4.62, 10.092, 18.691], [4.433, 6.449, 21.532], [3.319, 4.699, 21.825], [1.906, 9.956, 21.339], [3.369, 4.901, 19.742], [1.286, 10.193, 14.934], [5.639, 4.146, 16.58], [9.882, 6.574, 18.377], [5.965, 7.596, 19.164], [8.274, 3.2, 14.403], [6.527, 3.282, 14.777], [5.81, 1.425, 13.62], [0.502, 1.015, 16.273], [9.155, 6.264, 15.574], [2.175, 7.729, 14.748], [3.663, 6.044, 13.337], [4.769, 8.99, 16.127], [0.371, 5.072, 16.26], [5.127, 6.212, 16.87], [8.164, 7.651, 14.075], [2.372, 3.142, 19.018], [2.697, 6.624, 17.638], [1.702, 2.41, 14.604], [8.841, 9.955, 15.964], [7.035, 8.914, 15.468], [0.02, 8.014, 16.029]]}, "run_times": ["melt and quench of 2 cells with the learned potential PET-MAD, 64 runs (165 atoms): 2,014 to 6,081 s each on 4 vCPUs (AMD EPYC, Intel Xeon).", "r²SCAN relaxation, 128 runs (165 atoms): 111 to 1,196 s each on 16 vCPUs (AMD EPYC, Intel Xeon).", "HSE06 single point, 4 runs (165 atoms): 721 to 975 s each on 16 vCPUs (AMD EPYC, Intel Xeon)."]}